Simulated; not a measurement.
{"film": "amorphous In–Zn oxide (In:Zn = 1:2)", "defect": "an added O₂ molecule", "series": "O₂ molecules in amorphous In–Zn oxide (In:Zn = 1:2), from site to site", "method": "Plane-wave PAW DFT in our DFT code, at the one k-point (¼, ¼, ¼) and at the film's own fixed lattice. r²SCAN found the structures, with the middle of a smooth cutoff at 330 eV in the searches and then at 540 eV. HSE06, DD-PBE0 and HISS are single points at those structures, at 510 eV. DD-PBE0 has 1/ε∞ = 0.249 of exact exchange, by the film's calculated ε∞, and HISS is a double range-separated hybrid. An even number of electrons was relaxed without spin, and then tested for a lower magnetic state in r²SCAN, but not in the hybrids. \"HSE06, relaxed\" is no single point, but has each structure converged again in HSE06. At each charge DFT relaxed starting structures about the site. Where a first round of those gave a form of the wanted sort, with an even number of electrons, a learned potential proposed more. The lowest form of that sort was taken, which needn't be the lowest in the cell. Where hops were searched, it then settled, step by step, into any lower minimum that it reaches with its charge kept, either over less than 0.2 eV or, if that minimum is no hop away, by a way no higher than its lowest hop. The film wasn't annealed about it. The two added O stay bonded: as a molecule at 0, a superoxide at −1 and a peroxide at −2. Unlike other even forms, the molecule was relaxed with spin, as a triplet, and has to keep at least 1.4 of its spin of 2 on its own atoms. Two separate added O may lie lower, and so may the charge −4, as two oxide ions. The first starts lay within about 3.5 Å of the chosen O, and were followed wherever they relaxed to. No dispersion correction was added, which would lower a molecule's energy in the film. Its turning and rattling are treated as harmonic vibrations, which is crude in a wide void. A formation energy has the Fermi level at the same method's conduction edge, counts O from ½O₂ at rest, and has Kumagai and Oba's correction for a charge's images. A level (q/q′) is the Fermi level at which those charges' lowest forms tie. Unless they say otherwise, levels are counted from the same method's conduction edge in the perfect cell, with its atoms at rest, so a positive one is in the band. The valence edge is that cell's highest filled level, and a level under it means that the holes would rather be in the band. Two charges' forms may lie at different places, and what is calculated from both then includes the energy of that move. The edges are from a 2×2×2 mesh through Γ. Electrons that spread over more than a quarter of the atoms are the band's, and give no value. Atoms' charges and spins, lengths and harmonic wavenumbers are r²SCAN's, the last with all but the defect's own atoms held. A free energy adds the ideal gases, those atoms' modes and an O₂'s spin states, less the chosen O's three modes for each O of the film that those atoms include or replace, and no other change in the film's vibrations or edges. To see whether the glass itself had relaxed, each of r²SCAN's forms was undone and relaxed, which can miss a gain. A form one hop away wasn't, and may include one. It's the end of a hop that was recorded, and others may end lower. In, Ga and Zn count as bonded to O, F or N within 2.65, 2.35 and 2.5 Å, and to Cl within 0.35 more. Two anions are bonded within 2.1 Å, or 2.3 with Cl. A metal's count of O leaves out an added O₂. Its bond to O is broken or made if it passes that length by 0.15 Å on both sides. Coordinates are in Å from the middle of the defect's anions, or from the O that has most of a lone hole, as are a form's distances to the chosen site and to other forms. The film's change leaves out any atom that is added or taken out, with its bonds.", "film's_making": "The film is modelled by 7 cubic, periodic and stoichiometric cells of 156 atoms, with no surface and no hydrogen of their own. A learned potential cooled each from a melt, at 10 K/ps from 1,900 to 700 K, at no pressure. 1 more of this film's cells was dropped for beginning to crystallise. r²SCAN relaxed the cells to zero pressure, though a cube keeps a shear stress of about 1 GPa, and aged them: it put a vacancy (neutral, and +2) or a proton at each O, or a hydride beside each metal atom, relaxed, undid that and relaxed again, and kept any form that was over 0.04 eV lower with no O–O or metal–metal bond. A wider search can still find lower ones. A sputtered or ALD film isn't made so, and its structure may differ.", "known_errors": "At 30 sites of ten such defects in three compositions, r²SCAN's search was repeated with up to twice the starts and other random shakes. Of their 55 forms, 51 kept their energy within 0.05 eV. The other four differed by 0.3 to 0.5 eV (20 to 35% of r²SCAN's mean gap), two each way, so a search can miss a lower form. In cells four times as large, relaxed again in r²SCAN at the lower cutoff and with no new search, 55 formation energies moved by 0.13 eV, and 39 levels by 0.12 (root mean squares; both about 9% of that gap). Those of charged added O, of two holes and of two trapped electrons moved by up to 0.5. At the same structures, 16 r²SCAN levels differed in VASP by 0.04 eV, and 47 formation energies by 0.08 (root mean squares; 3 and 6% of that gap). From each method's conduction edge, 27 two-electron levels of added O, and of N, F or Cl in an O's place, lay on average 0.60 eV higher in r²SCAN than in the RPA with G₀W₀'s edge, and 0.42 higher in HSE06 (20 and 14% of G₀W₀'s gap). DD-PBE0's and HISS's differed from the RPA's by 2 and 4% of it (root mean squares).", "lab_check": "No energy or level of this defect in an amorphous film was compared with a measurement, so those and their trends with composition are unchecked. We found no sound measured energy of a peroxide of In, Ga or Zn. In crystals, the enthalpies of making Li₂O₂, SrO₂ and BaO₂ from their metals' oxides and O₂ were compared with measured ones, at 298 K and with r²SCAN's harmonic modes. HSE06's were too high by 0.29 eV for each added O (a root mean square; 49% of their size), which misses our bar of 0.2 eV, DD-PBE0's by 49%, HISS's by 41% and r²SCAN's by 27%. HSE06's changes between metals were off by 17% of the measured changes, within our bar of 50%. HSE06's gap of amorphous InGaZnO₄ is 21% under measured ones, and DD-PBE0's and HISS's are 8 to 9% over.", "cell": {"atoms": "In24 Zn48 O84", "side_Å": 12.61, "film's_density_g/cm³": 6.17}, "site": "cell 6, site 150, an O that was chosen beside its cell's widest void", "cell's_gap_eV": {"r²SCAN": 1.11, "HSE06": 2.24, "DD-PBE0": 2.92, "HISS": 3.13, "HSE06, relaxed": 2.27}, "calculated_static_permittivity_in_the_correction": 14.1, "charges": [{"charge": "0", "starting_structures": "28, of which 2 shared their charge with a band, or had another spin on the molecule", "it_is": "a triplet O₂ molecule", "bonds": ["O–O at 1.217 Å"], "its_anions": [{"atom": "O", "its_metals_(and_how_many_O_each_has)": "In at 2.62 Å (5 O)", "Bader_charge_e": -0.12, "spin": 0.85}, {"atom": "O", "its_metals_(and_how_many_O_each_has)": "none", "Bader_charge_e": -0.04, "spin": 0.93}], "from_the_chosen_site_Å": 2.7, "film's_change": {"furthest_move": "O by 0.10 Å"}, "its_own_atoms'_wavenumbers_cm⁻¹": [1486, 238, 203, 169, 118, 84], "formation_energy_eV": {"r²SCAN": 0.37, "HSE06": 0.84, "DD-PBE0": 0.83, "HISS": 0.77, "HSE06, relaxed": 0.83}, "to_add_for_a_free_energy_eV": {"against": "0.2 bar of O₂", "100 °C": 0.63, "250 °C": 0.86}}, {"charge": "−1", "starting_structures": "14", "it_is": "a superoxide ion", "bonds": ["O–O at 1.330 Å"], "its_anions": [{"atom": "O", "its_metals_(and_how_many_O_each_has)": "Zn at 2.13 Å (3 O), Zn at 2.27 Å (5 O)", "Bader_charge_e": -0.44, "spin": 0.41}, {"atom": "O", "its_metals_(and_how_many_O_each_has)": "Zn at 2.15 Å (3 O), In at 2.40 Å (5 O)", "Bader_charge_e": -0.42, "spin": 0.44}], "from_the_chosen_site_Å": 4.13, "film's_change": {"furthest_move": "O by 1.75 Å", "move_over_0.5_Å": "3 O and 2 Zn", "bonds_broken": "5 Zn–O", "bonds_made": "4 Zn–O"}, "its_own_atoms'_wavenumbers_cm⁻¹": [1140, 382, 276, 261, 227, 179], "highest_filled_Kohn–Sham_level,_where_it's_over_the_valence_edge_and_lies_at_the_defect,_from_the_conduction_edge_eV": {"r²SCAN": -0.72, "HSE06": -1.98, "DD-PBE0": -2.67, "HSE06, relaxed": -1.85}, "formation_energy_eV": {"r²SCAN": -0.1, "HSE06": 0.19, "DD-PBE0": -0.14, "HISS": -0.39, "HSE06, relaxed": 0.14}, "of_which_the_images'_correction_in_r²SCAN_eV": 0.1, "to_add_for_a_free_energy_eV": {"against": "0.2 bar of O₂", "100 °C": 0.71}}, {"charge": "−2", "starting_structures": "40", "it_is": "a peroxide ion", "bonds": ["O–O at 1.472 Å"], "its_anions": [{"atom": "O", "its_metals_(and_how_many_O_each_has)": "Zn at 1.99 Å (3 O), In at 2.28 Å (5 O)", "Bader_charge_e": -0.7}, {"atom": "O", "its_metals_(and_how_many_O_each_has)": "Zn at 2.04 Å (3 O), Zn at 2.18 Å (5 O), Zn at 2.20 Å (4 O)", "Bader_charge_e": -0.73}], "from_the_chosen_site_Å": 4.03, "film's_change": {"furthest_move": "O by 1.84 Å", "move_over_0.5_Å": "2 O and 1 Zn", "bonds_broken": "3 Zn–O", "bonds_made": "3 Zn–O"}, "its_own_atoms'_wavenumbers_cm⁻¹": [900, 434, 372, 344, 281, 236], "highest_filled_Kohn–Sham_level,_where_it's_over_the_valence_edge_and_lies_at_the_defect,_from_the_conduction_edge_eV": {"r²SCAN": -0.32, "HSE06": -1.45, "DD-PBE0": -2.14, "HISS": -2.41, "HSE06, relaxed": -1.37}, "formation_energy_eV": {"r²SCAN": -0.25, "HSE06": -0.19, "DD-PBE0": -0.81, "HISS": -1.15, "HSE06, relaxed": -0.26}, "of_which_the_images'_correction_in_r²SCAN_eV": 0.4, "to_add_for_a_free_energy_eV": {"against": "0.2 bar of O₂", "100 °C": 0.76}}], "between_the_charges'_forms_in_r²SCAN_Å": {"0 and −1": 5.5, "0 and −2": 5.4, "−1 and −2": 0.2}, "levels_from_the_conduction_edge_eV": {"(0/−2)": {"r²SCAN": -0.31, "HSE06": -0.51, "DD-PBE0": -0.82, "HISS": -0.96, "HSE06, relaxed": -0.54}, "(0/−1)": {"r²SCAN": -0.46, "HSE06": -0.66, "DD-PBE0": -0.97, "HISS": -1.16, "HSE06, relaxed": -0.69}, "(−1/−2)": {"r²SCAN": -0.16, "HSE06": -0.37, "DD-PBE0": -0.68, "HISS": -0.76, "HSE06, relaxed": -0.39}}, "correlation_energy_U,_the_second_electron's_level_less_the_first's_eV": {"r²SCAN": 0.31, "HSE06": 0.29, "DD-PBE0": 0.29, "HISS": 0.4, "HSE06, relaxed": 0.3}, "stablest_of_these_charges_at_the_conduction_edge,_before_any_hop": {"r²SCAN": "−2", "HSE06": "−2", "DD-PBE0": "−2", "HISS": "−2", "HSE06, relaxed": "−2"}, "those_methods_agree_on_it": true, "note_on_the_runs": "A run of rough relaxations has up to four, with the time of all and the steps of the longest.", "run_times": ["rough r²SCAN relaxations of a search, in our DFT code, 7 runs (158 atoms): 348 to 3,060 s each on 8 vCPUs (AMD EPYC, Intel Xeon).", "rough r²SCAN relaxations of a search, in our DFT code, 30 runs (156 to 158 atoms): 70 to 2,028 s each on 4 vCPUs (AMD EPYC, Intel Xeon).", "relaxations with a learned potential, and not DFT, 2 runs (158 atoms): 8 to 9 s each on one shared H100.", "r²SCAN relaxation and single point, in our DFT code (158 atoms): 2,762 s on 16 vCPUs (Intel Xeon).", "single points in HSE06, DD-PBE0, HISS, with the search for lower states, in our DFT code, 3 runs (158 atoms): 36 to 277 s each on one H100.", "HSE06 relaxation and single point, in our DFT code, 3 runs (158 atoms): 20 to 89 s each on one H100.", "r²SCAN force constants by finite differences, in our DFT code, 4 runs (156 to 158 atoms): 316 to 1,149 s each on 8 vCPUs (AMD EPYC, Intel Xeon).", "r²SCAN relaxation and single point, in our DFT code, 2 runs (158 atoms): 327 to 344 s each on 8 vCPUs (AMD EPYC, Intel Xeon).", "the molecule O₂ in each method, in our DFT code (2 atoms): 65 s on one H200.", "r²SCAN relaxation and single point, in our DFT code (156 atoms): 10 s on one H200.", "single points in HSE06, DD-PBE0, HISS, with the search for lower states, in our DFT code (156 atoms): 33 s on one H200.", "HSE06 relaxation and single point, in our DFT code (156 atoms): 28 s on one H200.", "single points in r²SCAN, HSE06, DD-PBE0, HISS, with the search for lower states, in our DFT code (156 atoms): 98 s on one H200.", "single points in HSE06, with the search for lower states, in our DFT code (156 atoms): 31 s on one H200."]}